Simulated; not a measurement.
{"material": "Sb(0001) on V-ended SrVO₃(001) (cubic perovskite structure)", "family": "metal films on metallic oxides", "design": {"metal": "Sb(0001)", "substrate": "SrVO3(001):V"}, "interface": "Sb(0001) on V-ended SrVO₃(001) (cubic perovskite structure)", "metal_structure": "α-arsenic", "model": "A clean film on a clean face, at 0 K. It is strained to a common cell with at least six of its atoms to a layer, and never to a smaller one or a multiple of that, even where the two lattices match, so it usually meets the face at many different sites. The work of adhesion is the work to part them, or twice the metal's surface energy if that is less. The contact angle follows from it by the Young–Dupré equation.", "method": "r²SCAN+rVV10 with PAW at 450 eV, in the DFT code. The learned potential PET-MAD searched for the face's reconstruction and the film's placing, and DFT relaxed the lowest that it found, with the ceramic's lower half held and the film's outer layers rigid. There is no dipole correction. Each material's crystal and surface energy, and an insulator's band edges, were calculated once beforehand, and aren't among this design's timed runs.", "check_against_measurements": {"summary": "No measurement of wetting was found for these crystals, so the values are unchecked. On insulating oxides and halides, the same method's changes were 0.73 J/m² off, against 0.84 for predicting none.", "properties": {}}, "warnings": ["This face's ending names its highest atoms, or an ionic crystal's highest cation, which needn't make up its whole outer plane."], "caution": "Some of these results are doubtful; see the notes after them.", "work_of_adhesion_J_per_m2": 0.54, "work_to_part_J_per_m2": 0.54, "work_to_part_before_sides_relax_J_per_m2": 0.64, "work_to_part_by_PET_MAD_J_per_m2": 0.26, "contact_angle_degrees": 37, "metal_surface_energy_J_per_m2": 0.3, "ceramic_surface_energy_mean_of_both_faces_J_per_m2": 1.51, "first_layer_above_highest_ceramic_atom_angstrom": 2.77, "first_layer_to_nearest_ceramic_atom": {"Sb–Sr": {"least_angstrom": 5.02, "mean_angstrom": 5.17}, "Sb–O": {"least_angstrom": 2.94, "mean_angstrom": 3.11}, "Sb–V": {"least_angstrom": 2.88, "mean_angstrom": 3.06}}, "in_the_top_angstrom_of_a_cell_of_the_bare_face": "2 O and 1 V", "area_angstrom2": 102.0, "film_principal_strains": [0.0676, -0.018], "angle_as_laid_between_film_shortest_in_plane_bond_and_face_shortest_repeat_degrees": 0.0, "k_mesh": [3, 2, 1], "crystals": ["SrVO₃ is indexed in Pm-3m, with a = 3.818 Å, as DFT relaxed it. It started from the Crystallography Open Database's entry 1512117, which PET-MAD relaxed first.", "Sb is indexed in R-3m, with a = 4.328 Å, c = 11.344 Å, as DFT relaxed it. It started from the Crystallography Open Database's entry 9009655, which PET-MAD relaxed first."], "structure_relaxed_by_PET_MAD": {"cell_angstrom": [[3.818, 7.636, 0.0], [-11.453, 3.818, 0.0], [0.0, 0.0, 32.615]], "elements": ["Sr", "Sr", "Sr", "Sr", "Sr", "Sr", "Sr", "O", "O", "O", "O", "O", "O", "O", "V", "V", "V", "V", "V", "V", "V", "O", "O", "O", "O", "O", "O", "O", "O", "O", "O", "O", "O", "O", "O", "Sr", "Sr", "Sr", "Sr", "Sr", "Sr", "Sr", "O", "O", "O", "O", "O", "O", "O", "V", "V", "V", "V", "V", "V", "V", "O", "O", "O", "O", "O", "O", "O", "O", "O", "O", "O", "O", "O", "O", "Sr", "Sr", "Sr", "Sr", "Sr", "Sr", "Sr", "O", "O", "O", "O", "O", "O", "O", "V", "V", "V", "V", "V", "V", "V", "O", "O", "O", "O", "O", "O", "O", "O", "O", "O", "O", "O", "O", "O", "Sb", "Sb", "Sb", "Sb", "Sb", "Sb", "Sb", "Sb", "Sb", "Sb", "Sb", "Sb", "Sb", "Sb", "Sb", "Sb", "Sb", "Sb", "Sb", "Sb", "Sb", "Sb", "Sb", "Sb", "Sb", "Sb", "Sb", "Sb", "Sb", "Sb", "Sb", "Sb", "Sb", "Sb", "Sb", "Sb"], "positions_angstrom": [[-7.636, 3.818, 5.658], [-7.636, 7.636, 5.658], [-3.818, 3.818, 5.658], [-3.818, 7.636, 5.658], [0.0, 0.0, 5.658], [0.0, 3.818, 5.658], [0.0, 7.636, 5.658], [-5.726, 5.727, 5.5], [-5.726, 9.545, 5.5], [-1.909, 5.727, 5.5], [-5.726, 1.909, 5.5], [-9.544, 5.727, 5.5], [1.909, 5.727, 5.5], [-1.909, 1.909, 5.5], [-5.726, 5.727, 7.398], [-5.726, 9.545, 7.398], [-1.908, 5.727, 7.398], [-5.726, 1.909, 7.398], [-9.544, 5.727, 7.398], [1.909, 5.727, 7.398], [-1.908, 1.909, 7.398], [-7.636, 5.727, 7.411], [-7.636, 9.545, 7.411], [-3.818, 5.727, 7.411], [-3.818, 9.545, 7.411], [0.0, 1.909, 7.411], [0.0, 5.727, 7.411], [-3.818, 1.909, 7.411], [-5.726, 3.818, 7.411], [-5.726, 7.636, 7.411], [-1.908, 3.818, 7.411], [-1.908, 7.636, 7.411], [-9.544, 3.818, 7.411], [-9.544, 7.636, 7.411], [1.909, 7.636, 7.411], [-7.636, 3.818, 9.326], [-7.636, 7.636, 9.326], [-3.818, 3.818, 9.326], [-3.818, 7.636, 9.326], [0.0, 0.0, 9.326], [-0.0, 3.818, 9.326], [-0.0, 7.636, 9.326], [-5.727, 5.727, 9.326], [-5.727, 9.545, 9.326], [-1.909, 5.727, 9.326], [-5.727, 1.909, 9.326], [-9.545, 5.727, 9.326], [1.909, 5.727, 9.326], [-1.909, 1.909, 9.326], [-5.72, 5.725, 11.245], [-5.729, 9.544, 11.225], [-1.904, 5.726, 11.237], [-5.731, 1.91, 11.246], [-9.543, 5.724, 11.246], [1.911, 5.725, 11.221], [-1.913, 1.907, 11.248], [-7.634, 5.726, 11.259], [-7.637, 9.545, 11.226], [-3.818, 5.725, 11.249], [-3.816, 9.547, 11.237], [0.001, 1.91, 11.256], [-0.002, 5.725, 11.234], [-3.816, 1.912, 11.247], [-5.726, 3.823, 11.251], [-5.725, 7.632, 11.242], [-1.908, 3.816, 11.252], [-1.908, 7.636, 11.247], [-9.544, 3.824, 11.241], [1.91, 3.812, 11.244], [1.908, 7.64, 11.239], [-7.65, 3.851, 13.215], [-7.651, 7.627, 13.196], [-3.839, 3.843, 13.22], [-3.831, 7.635, 13.199], [-11.466, 3.851, 13.206], [-0.024, 3.823, 13.202], [-0.013, 7.66, 13.198], [-5.702, 5.723, 13.207], [-5.728, 9.536, 13.129], [-1.897, 5.719, 13.177], [-5.719, 1.905, 13.161], [-9.529, 5.711, 13.209], [1.912, 5.717, 13.131], [-1.902, 1.891, 13.192], [-5.809, 5.798, 15.057], [-5.762, 9.594, 14.933], [-1.94, 5.814, 15.005], [-1.987, 9.61, 14.996], [-9.662, 5.808, 15.066], [1.888, 5.794, 14.93], [-2.025, 1.992, 15.047], [-7.555, 5.713, 15.141], [-7.628, 9.515, 14.964], [-3.711, 5.707, 15.115], [-3.827, 9.527, 14.987], [0.041, 1.888, 15.122], [0.063, 5.696, 15.013], [-3.815, 1.899, 15.066], [-5.718, 3.768, 15.098], [-5.704, 7.625, 15.09], [-1.886, 3.758, 15.099], [-1.883, 7.615, 15.08], [-9.538, 3.742, 15.098], [-9.526, 7.6, 15.092], [1.923, 7.572, 15.087], [-2.478, 1.914, 18.03], [-0.798, 5.757, 18.031], [-5.205, 5.777, 18.049], [-9.567, 5.759, 18.051], [-3.048, 9.551, 18.018], [-7.631, 9.545, 18.071], [-4.801, 3.243, 19.472], [-2.981, 7.049, 19.492], [-7.423, 7.036, 19.526], [-0.402, 3.236, 19.479], [-5.447, 10.858, 19.452], [1.489, 7.02, 19.445], [-0.021, 0.643, 21.823], [1.888, 4.461, 21.823], [-2.566, 4.461, 21.823], [-7.02, 4.461, 21.823], [-0.657, 8.279, 21.823], [-5.111, 8.279, 21.823], [-2.354, 1.916, 23.334], [-0.445, 5.734, 23.334], [-4.899, 5.734, 23.334], [-9.353, 5.734, 23.334], [-2.99, 9.551, 23.334], [-7.444, 9.551, 23.334], [-4.687, 3.188, 25.605], [-2.778, 7.006, 25.605], [-7.232, 7.006, 25.605], [-0.233, 3.188, 25.605], [-5.323, 10.824, 25.605], [1.676, 7.006, 25.605], [-0.021, 0.643, 27.115], [1.888, 4.461, 27.115], [-2.566, 4.461, 27.115], [-7.02, 4.461, 27.115], [-0.657, 8.279, 27.115], [-5.111, 8.279, 27.115]]}, "structure_relaxed_by_DFT": {"cell_angstrom": [[3.818, 7.636, 0.0], [-11.453, 3.818, 0.0], [0.0, 0.0, 32.615]], "elements": ["Sr", "Sr", "Sr", "Sr", "Sr", "Sr", "Sr", "O", "O", "O", "O", "O", "O", "O", "V", "V", "V", "V", "V", "V", "V", "O", "O", "O", "O", "O", "O", "O", "O", "O", "O", "O", "O", "O", "O", "Sr", "Sr", "Sr", "Sr", "Sr", "Sr", "Sr", "O", "O", "O", "O", "O", "O", "O", "V", "V", "V", "V", "V", "V", "V", "O", "O", "O", "O", "O", "O", "O", "O", "O", "O", "O", "O", "O", "O", "Sr", "Sr", "Sr", "Sr", "Sr", "Sr", "Sr", "O", "O", "O", "O", "O", "O", "O", "V", "V", "V", "V", "V", "V", "V", "O", "O", "O", "O", "O", "O", "O", "O", "O", "O", "O", "O", "O", "O", "Sb", "Sb", "Sb", "Sb", "Sb", "Sb", "Sb", "Sb", "Sb", "Sb", "Sb", "Sb", "Sb", "Sb", "Sb", "Sb", "Sb", "Sb", "Sb", "Sb", "Sb", "Sb", "Sb", "Sb", "Sb", "Sb", "Sb", "Sb", "Sb", "Sb", "Sb", "Sb", "Sb", "Sb", "Sb", "Sb"], "positions_angstrom": [[-7.636, 3.818, 5.658], [-7.636, 7.636, 5.658], [-3.818, 3.818, 5.658], [-3.818, 7.636, 5.658], [0.0, 0.0, 5.658], [0.0, 3.818, 5.658], [0.0, 7.636, 5.658], [-5.726, 5.727, 5.5], [-5.726, 9.545, 5.5], [-1.909, 5.727, 5.5], [-5.726, 1.909, 5.5], [-9.544, 5.727, 5.5], [1.909, 5.727, 5.5], [-1.909, 1.909, 5.5], [-5.726, 5.727, 7.398], [-5.726, 9.545, 7.398], [-1.908, 5.727, 7.398], [-5.726, 1.909, 7.398], [-9.544, 5.727, 7.398], [1.909, 5.727, 7.398], [-1.908, 1.909, 7.398], [-7.636, 5.727, 7.411], [-7.636, 9.545, 7.411], [-3.818, 5.727, 7.411], [-3.818, 9.545, 7.411], [0.0, 1.909, 7.411], [0.0, 5.727, 7.411], [-3.818, 1.909, 7.411], [-5.726, 3.818, 7.411], [-5.726, 7.636, 7.411], [-1.908, 3.818, 7.411], [-1.908, 7.636, 7.411], [-9.544, 3.818, 7.411], [-9.544, 7.636, 7.411], [1.909, 7.636, 7.411], [-7.636, 3.818, 9.326], [-7.636, 7.636, 9.326], [-3.818, 3.818, 9.326], [-3.818, 7.636, 9.326], [0.0, 0.0, 9.326], [0.0, 3.818, 9.326], [0.0, 7.636, 9.326], [-5.727, 5.727, 9.326], [-5.727, 9.545, 9.326], [-1.909, 5.727, 9.326], [-5.727, 1.909, 9.326], [-9.545, 5.727, 9.326], [1.909, 5.727, 9.326], [-1.909, 1.909, 9.326], [-5.717, 5.726, 11.238], [-5.73, 9.544, 11.208], [-1.902, 5.725, 11.224], [-5.736, 1.909, 11.236], [-9.541, 5.726, 11.244], [1.91, 5.726, 11.203], [-1.915, 1.908, 11.245], [-7.633, 5.726, 11.25], [-7.638, 9.544, 11.218], [-3.815, 5.725, 11.248], [-3.819, 9.545, 11.23], [0.0, 1.91, 11.242], [-0.001, 5.725, 11.224], [-3.821, 1.911, 11.241], [-5.727, 3.819, 11.242], [-5.724, 7.634, 11.233], [-1.911, 3.819, 11.241], [-1.911, 7.636, 11.239], [-9.544, 3.818, 11.233], [1.91, 3.815, 11.232], [1.906, 7.638, 11.23], [-7.639, 3.842, 13.208], [-7.646, 7.627, 13.193], [-3.827, 3.838, 13.212], [-3.822, 7.636, 13.206], [-11.455, 3.852, 13.193], [-0.014, 3.825, 13.196], [-0.009, 7.661, 13.199], [-5.707, 5.726, 13.18], [-5.742, 9.535, 13.12], [-1.88, 5.722, 13.163], [-5.741, 1.905, 13.151], [-9.543, 5.717, 13.165], [1.909, 5.718, 13.11], [-1.912, 1.904, 13.152], [-5.827, 5.768, 15.035], [-5.705, 9.582, 14.906], [-1.956, 5.789, 14.989], [-1.876, 9.592, 14.995], [-9.634, 5.788, 15.039], [1.907, 5.789, 14.889], [-1.926, 1.975, 15.024], [-7.599, 5.718, 15.098], [-7.658, 9.534, 14.917], [-3.726, 5.723, 15.076], [-3.876, 9.542, 14.966], [-0.006, 1.913, 15.082], [0.082, 5.715, 14.987], [-3.852, 1.92, 15.04], [-5.733, 3.797, 15.074], [-5.734, 7.63, 15.065], [-1.898, 3.784, 15.069], [-1.89, 7.624, 15.064], [-9.569, 3.777, 15.055], [-9.538, 7.605, 15.056], [1.916, 7.608, 15.037], [-2.469, 1.889, 17.883], [-0.791, 5.695, 17.84], [-5.181, 5.732, 17.896], [-9.556, 5.735, 17.921], [-3.034, 9.513, 17.816], [-7.596, 9.488, 17.857], [-4.817, 3.212, 19.315], [-2.972, 7.028, 19.303], [-7.409, 7.02, 19.373], [-0.401, 3.215, 19.337], [-5.499, 10.854, 19.307], [1.465, 6.99, 19.243], [-0.002, 0.596, 21.545], [1.907, 4.414, 21.545], [-2.547, 4.414, 21.545], [-7.001, 4.414, 21.545], [-0.638, 8.232, 21.545], [-5.092, 8.232, 21.545], [-2.335, 1.869, 23.056], [-0.426, 5.687, 23.056], [-4.88, 5.687, 23.056], [-9.334, 5.687, 23.056], [-2.971, 9.504, 23.056], [-7.425, 9.504, 23.056], [-4.668, 3.142, 25.327], [-2.759, 6.959, 25.327], [-7.213, 6.959, 25.327], [-0.214, 3.142, 25.327], [-5.304, 10.777, 25.327], [1.695, 6.959, 25.327], [-0.002, 0.596, 26.837], [1.907, 4.414, 26.837], [-2.547, 4.414, 26.837], [-7.001, 4.414, 26.837], [-0.638, 8.232, 26.837], [-5.092, 8.232, 26.837]]}, "notes_on_the_results": {"known_limit": "There is no Hubbard U, and no spin unless the metal is a magnet, so the oxide's metal ions at the cut face may be poorly described. "}, "run_times": ["search of a film's placings with PET-MAD (141 atoms): 181 s on 16 vCPUs (AMD EPYC).", "r²SCAN+rVV10 relaxation of a slab, 5 runs (36 to 141 atoms): 45 to 769 s each on 16 vCPUs (AMD EPYC, Intel Xeon)."]}